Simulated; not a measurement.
{"formula": "BaAgZnBi2", "space_group": "I-4m2", "property": "relaxed structure and formation energy", "method": {"name": "r²SCAN+rVV10", "program": "dft"}, "notes": ["A learned potential took the relaxation's first steps, and DFT finished it. No distortion of lower symmetry was looked for, except any that an order of spins or orbitals brings, so the crystal may be unstable against one.", "The values with spin–orbit coupling rest on a further run, with no atom moved. All the others leave it out.", "The hull is built from a list of measured and predicted phases of these elements, in the same method. Most of those were relaxed by a learned potential and then loosely by DFT, which in a few left the potential's cell as it was.", "In our tests the cohesive energies of 22 transition metals missed by 0.4 eV per atom on average, and a compound carries its elements' errors in proportion.", "Without spin–orbit coupling, which lowers free atoms of Tl, Pb, Bi and Po, the cohesive energy is too high.", "The states at the Fermi level are averaged over about 0.1 eV.", "The formation energy is relative to bcc Ba, fcc Ag, hcp Zn and rhombohedral Bi.", "Our list of phases has no other structure of this formula, so none was compared."], "values": {"formation_energy_eV_per_atom": -0.416, "energy_above_hull_meV_per_atom": 95, "cohesive_energy_eV_per_atom": 2.85, "band_gap_eV": 0.0, "states_at_fermi_level_per_eV_per_atom": 0.35, "unenhanced_sommerfeld_coefficient_mJ_per_K2_per_mol_of_atoms": 0.83, "density_g_per_cm3": 8.37, "volume_Å3_per_atom": 28.91, "magnetic_order": "none", "formation_energy_with_spin_orbit_eV_per_atom": -0.417, "band_gap_with_spin_orbit_eV": 0.0, "states_at_fermi_level_with_spin_orbit_per_eV_per_atom": 0.27, "dimensions_of_bonding": 3, "is_polar": false, "nearest_neighbours_Å": {"Ag–Bi": 2.86, "Zn–Bi": 2.86, "Ba–Bi": 3.68}, "neighbours": {"Ba": "8 Bi at 3.68 Å, 4 Ag at 4.09 Å and 4 Zn at 4.09 Å", "Ag": "4 Bi at 2.86 Å, 4 Zn at 3.27 Å and 4 Ba at 4.09 Å", "Zn": "4 Bi at 2.86 Å, 4 Ag at 3.27 Å and 4 Ba at 4.09 Å", "Bi": "2 Ag at 2.86 Å, 2 Zn at 2.86 Å, 1 Bi at 3.38 Å and 4 Ba at 3.68 Å"}, "lowest_mixture_of_other_formulas": [{"formula": "BaBi2", "space_group": "P2_1/m", "share_of_atoms": 0.6, "formation_energy_eV_per_atom": -0.817, "structure_is_by_analogy": true}, {"formula": "Ag6Zn7", "space_group": "R-3m", "share_of_atoms": 0.325, "formation_energy_eV_per_atom": -0.055, "structure_is_from": "Alexandria"}, {"formula": "Ag2Zn", "space_group": "P-62m", "share_of_atoms": 0.075, "formation_energy_eV_per_atom": -0.041, "structure_is_from": "Alexandria"}], "energy_above_that_mixture_meV_per_atom": 95}, "structure": {"cell": {"a": 4.624, "c": 13.519}, "sites": [["Ba", "2a", 0, 0, 0], ["Ag", "2c", 0, 0.5, 0.25], ["Zn", "2d", 0, 0.5, 0.75], ["Bi", "4e", 0, 0, 0.3749]], "relaxed_in": "r²SCAN+rVV10", "before_relaxation": {"source": "a calculated one from the Alexandria database", "space_group": "I-4m2", "cell": {"a": 4.718, "c": 13.607}, "sites": [["Ba", "2a", 0, 0, 0], ["Ag", "2c", 0, 0.5, 0.25], ["Zn", "2d", 0, 0.5, 0.75], ["Bi", "4e", 0, 0, 0.3762]]}}, "notes_on_the_results": {"notes": ["No lower state came from starting with parallel spins."], "on_the_method": {"known_error": "On compounds with a large volume per atom in our tests, it missed measured formation enthalpies by 0.06 eV per atom and volumes by 1.7% on average. Its competing phases and elements may have used any of our builds. Put on one zero, their energies agreed within 0.13 meV per atom in nine of ten, but about one magnetic run in fifty ended in another state."}}, "run_times": {"relaxation_and_ground_state": ["The learned potential PET-MAD, first guess at the structure, which DFT may not use (5 atoms): 11 s on 4 vCPUs (AMD EPYC).", "r²SCAN+rVV10 single point, 5 runs (5 atoms): from 7 s (243 k-points, light settings) to 16 s (800 k-points) on 4 vCPUs (AMD EPYC), summing to 55 s.", "r²SCAN+rVV10 relaxation (5 atoms, 256 k-points, 6 steps): 22 s on 4 vCPUs (AMD EPYC).", "r²SCAN+rVV10 relaxation (5 atoms, 800 k-points, 5 steps): 17 s on 16 vCPUs (AMD EPYC).", "r²SCAN+rVV10 single point with band energies (5 atoms, 288 k-points, bands at 153 k-points): 20 s on 4 vCPUs (AMD EPYC).", "r²SCAN+rVV10 single point with density of states (5 atoms, 147 k-points, 1,176-point k-mesh for the density of states): 15 s on 4 vCPUs (AMD EPYC).", "r²SCAN+rVV10+SOC single point with density of states (5 atoms, 147 k-points, 1,176-point k-mesh for the density of states): 19 s on 16 vCPUs (AMD EPYC).", "Together these used 18 vCPU-minutes."]}}